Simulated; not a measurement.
{"formula": "Mg14NiMnO16", "space_group": "P4/mmm", "property": "Bader charges", "method": {"name": "r²SCAN+U (U = 2.4 eV on Ni and 1.7 eV on Mn), with Bader's analysis of the density", "program": "our DFT code", "known_error": "In our tests on over 100 crystals, our DFT code's and VASP's mean charges of an element differed by 0.01 e in the median, and by about 0.3 e at most, in perchlorates, where our DFT code's match a calculation with all the electrons."}, "notes": ["Sites are numbered by element in the order of the structure's list, and are given only where an element's atoms differ by 0.05 e or more.", "A Bader charge is not an oxidation state: in a salt it's usually smaller, and in an alloy it also counts how the atoms share the space.", "Our own script averages the atoms' charges, and gives any maximum of the density on a bond between two like atoms of a non-metal or metalloid to those atoms.", "The remaining notes are on the crystal's structure and ground state.", "In our tests on oxides, the gap in r²SCAN with a U missed measured ones by 0.5 eV on average, and was about as often too wide as too narrow.", "r²SCAN+U can choose the wrong magnetic order, or give one to a crystal that really has none."], "caution": "The crystal's structure or ground state is in some doubt; see the notes after the results.", "structure": {"cell": {"a": 8.443, "c": 4.223}, "sites": [["Mg", "2e", 0, 0.5, 0.5], ["Mg", "4k", 0.2483, 0.2483, 0.5], ["Mg", "4l", 0.2487, 0, 0], ["Mg", "4n", 0.2476, 0.5, 0], ["Ni", "1b", 0, 0, 0.5], ["Mn", "1d", 0.5, 0.5, 0.5], ["O", "1a", 0, 0, 0], ["O", "1c", 0.5, 0.5, 0], ["O", "2f", 0, 0.5, 0], ["O", "4j", 0.2499, 0.2499, 0], ["O", "4m", 0.2499, 0, 0.5], ["O", "4o", 0.2423, 0.5, 0.5]], "relaxed_in": "r²SCAN+U (U = 2.4 eV on Ni and 1.7 eV on Mn)", "starting_structure": "a calculated one from the Materials Project"}, "values": {"mean_charges_e": {"Mg": 1.74, "Ni": 1.24, "Mn": 1.46, "O": -1.7}, "charges_of_unlike_sites_e": {"O1": -1.59, "O2": -1.65, "O3": -1.74, "O4": -1.74, "O5": -1.66, "O6": -1.7}, "mean_basin_volumes_Å3": {"Mg": 4.5, "Ni": 8.7, "Mn": 8.9, "O": 13.8}}, "ground_state": {"method": "r²SCAN+U", "program": "our DFT code", "energy_above_hull_meV_per_atom": 9, "magnetic_order": "antiferromagnetic"}, "notes_on_the_results": {"notes": ["The remaining notes are on the crystal's structure and ground state.", "The lowest calculated mixture of competing phases rests on the fitted energy of Ni, with which that metal's compounds are usually off by 0.1 eV for each of its atoms, and seldom by over 0.3. Alloys and other metal-rich compounds of Ni are left out in r²SCAN+U, and one of them might lower the mixture."]}, "run_times": {"this_property": ["Our DFT code, r²SCAN+U single point with Bader charges (64 atoms, 5×5×5 k-mesh, spin-polarised): 68 s on 16 vCPUs (AMD EPYC)."]}}